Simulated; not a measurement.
{"formula": "Sr3Al2P4", "space_group": "C2/c", "property": "point defect", "of": {"defect": "Pr on Sr's site", "site": ["Sr", "4e", 0, 0.0983, 0.25]}, "method": {"name": "HSE06 supercell at one k-point, with the atoms held where r²SCAN left them after a search in PBEsol, and corrected for its size, with the 4f electrons of Pr held in the core, as many as Pr³⁺ has", "program": "VASP 6.6.1, with our DFT code for the band gap and the permittivities, and pydefect 0.10.1 for the correction", "known_error": "This sort of defect wasn't checked systematically, but donors' levels deeper than 0.1 eV were 0.3 eV from measured ones on average, and anion vacancies' 0.5 eV; any level at which the 4f shell of Pr gains or loses an electron is missing, and so is any charge that needs one."}, "notes": ["The 4f electrons of Pr are held in the core, so any band edge, level or trapping that they would bring is left out.", "Only the nearest neighbours are listed, so longer bonds may be left out.", "The remaining notes are on the crystal's structure and ground state.", "The gap in r²SCAN is typically 20 to 30% too narrow, by our tests."], "caution": "Some of these results are doubtful; see the notes after them.", "values": {"host_band_gap_eV": 1.98, "stable_charges": [1, 0], "further_charges_may_be_stable": true, "transition_levels": [{"charges": "+1/0", "above_valence_band_eV": null, "below_conduction_band_eV": null}]}, "structure": {"cell": {"a": 13.199, "b": 10.184, "c": 6.682, "beta": 91.21}, "sites": [["Sr", "4e", 0, 0.0983, 0.25], ["Sr", "8f", 0.1226, 0.3692, 0.5427], ["Al", "8f", 0.2051, 0.1231, 0.9197], ["P", "8f", 0.1186, 0.3225, 0.0237], ["P", "8f", 0.1608, 0.0789, 0.5789]], "relaxed_in": "r²SCAN", "starting_structure": "a calculated one from the Materials Project"}, "ground_state": {"method": "r²SCAN", "program": "our DFT code", "energy_above_hull_meV_per_atom": 0, "magnetic_order": "none"}, "notes_on_the_results": {"notes": ["Charges from +1 to −3 were calculated, in a supercell of 54 atoms whose images lie 10.2 Å apart. There, at one mean-value k-point, away from Γ, VASP relaxed 21 defect structures with PBEsol, and then, with r²SCAN, the best at each charge that the defect held. A relaxation stops, often at its first step in the second functional, once it is predicted to gain under 4 meV more in the first or 8 meV in the second, and that gain is counted. One that runs out of steps may have up to 50 meV left. The size correction (after Kumagai and Oba) uses a static permittivity of 13.3 to 17.2 by axis. Of two sites it is on the one that is lowest at a charge of +1, by 0.35 eV in PBEsol. Its other charges were started only there, and on another site its levels may differ.", "VASP then ran HSE06 on four of the defect's structures and on the perfect cell, with the atoms held. Those are the states that were stable in r²SCAN or might become so, and the hybrid hasn't tested any other charge. The valence-band top is the perfect cell's highest level, moved by r²SCAN's step from its k-point to the true top, and the gap of 2.0 eV is HSE06's by our DFT code.", "As the Fermi level rises through the gap, the defect's charge goes from +1 to 0. (+1/0) isn't settled: at a charge of 0, the study in r²SCAN, with self-interaction taken out, traps its electron, and the hybrid binds it less than that study does, and by under 0.6 eV if at all, on a structure from that study. Whatever that state's energy, the charges +1 and −1 cross 1.91 eV above the valence-band top and 0.06 eV below the conduction-band bottom, so the donor level is at least that deep. It isn't known whether the defect can turn negative.", "Counting from the valence-band top, the study from r²SCAN's energies, in the same gap, has (+1/0) at 1.66 eV. That study's energy at a charge of 0 isn't plain r²SCAN's, whose self-interaction tends to spread a carrier. The trapped electron's energy is taken from its orbital, as calculated in the same structure without that carrier.", "At a charge of +1, it has 6 P at 2.93 to 3.11 Å and 4 Al at 3.52 to 3.66 Å, where Sr had 6 P at 3.03 to 3.17 Å and 4 Al at 3.54 to 3.68 Å.", "With self-interaction taken out, the study in r²SCAN traps an electron 0.32 eV from the conduction-band bottom, at a charge of 0. Methods can differ by half an eV or more on such a carrier, even on one structure.", "These further numbers aren't settled. A state at a charge of 0 isn't counted, since a carrier is bound less than in r²SCAN with its self-interaction taken out. If it is counted, then by HSE06's own states, at +1, 0 and −1, (+1/0) lies 0.26 eV below the conduction-band bottom.", "No starting structure put a second electron into the first one's distortion, so a state with two may lie lower than any here, which would deepen its level or add one.", "The remaining notes are on the crystal's structure and ground state.", "Learned potentials relaxed some other structures of this formula and put them higher, and DFT didn't calculate them, so one may still be lower."]}, "run_times": {"this_property": ["Our DFT code, r²SCAN single point (18 atoms, 24 k-points): 9 s on 4 vCPUs (AMD EPYC).", "Our DFT code, HSE06 single point (18 atoms, 36 k-points): 84 s on 32 vCPUs (AMD EPYC).", "Our DFT code, r²SCAN single point with band energies (18 atoms, 50 k-points, bands at 4 k-points): 13 s on 4 vCPUs (AMD EPYC).", "Our DFT code, r²SCAN DFPT Γ-point phonons, permittivity and Born charges with their ground state (18 atoms, 32 k-points, further k-points of its own for the field's response): 81 s on 16 vCPUs (AMD EPYC).", "pydefect, finite-size charge corrections, 33 runs: 2 to 3 s each on 4 vCPUs (AMD EPYC), summing to 87 s.", "Its runs, timed or not, include those on the perfect crystal, and the semilocal search for the defect's structures."]}}